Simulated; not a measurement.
{"formula": "C18H17ClN2O2", "space_group": "P-1", "property": "orbital make-up of the electronic states", "method": {"name": "r²SCAN+rVV10, with Löwdin's projections of the states", "program": "our DFT code", "known_error": "In our tests on 61 crystals, our DFT code and VASP agreed within 0.05 eV on a centre and 1 point on a share nine times in ten, but another choice of orbitals often changes a share by 10 to 60% of itself, and typically moves a centre by 0.1 eV, or by 0.3 for an early metal's d and 0.7 for a metal's p."}, "notes": ["Our DFT code projects the states on free atoms' orbitals, made orthogonal by Löwdin's method, and our own script averages over energy, so counts and shares are approximate.", "A shell's centre is the mean energy of the middle 80% of its filled states, over all its element's atoms, and its marks are the means around their 10% and 90% points. Its count includes its share of the bonds, so a formally empty shell has one too.", "What a shell has below the lowest energy that is counted, as in the 2s bands of N, O and F, is left out, so its count can be short.", "Energies are from the valence-band top, and states are counted down to −12 eV. A shell may have gaps between its marks, so its centre is a mean and needn't be a level. Weight in a distant band can pull a mark far out, and the centre too.", "The shares of the highest filled and the lowest empty state are means over any states that are degenerate with them. Those within 0.3 eV can differ, since a flatter band nearby can outweigh that state.", "The rest of the states lies in shells that aren't named, such as most elements' outer s, or in no orbital, as between the atoms."], "caution": "The crystal's structure or ground state is in some doubt; see the notes after the results.", "values": {"filled_shells": {"C 2p": {"electrons_per_atom": 2.7, "centre_eV": -5.54, "lower_mark_eV": -9.6, "upper_mark_eV": -1.9}, "H 1s": {"electrons_per_atom": 0.7, "centre_eV": -6.29, "lower_mark_eV": -10.0, "upper_mark_eV": -3.7}, "O 2p": {"electrons_per_atom": 4.3, "centre_eV": -4.76, "lower_mark_eV": -8.4, "upper_mark_eV": -1.9}, "N 2p": {"electrons_per_atom": 3.1, "centre_eV": -4.63, "lower_mark_eV": -8.5, "upper_mark_eV": -0.5}, "Cl 3p": {"electrons_per_atom": 5.1, "centre_eV": -4.17, "lower_mark_eV": -7.4, "upper_mark_eV": -2.4}}, "shares_within_0.3_eV_of_the_valence_band_top_percent": {"C 2p": 47, "N 2p": 41, "H 1s": 7, "O 2p": 4, "the rest": 1}, "shares_within_0.3_eV_of_the_conduction_band_bottom_percent": {"C 2p": 83, "O 2p": 10, "N 2p": 2, "H 1s": 1, "the rest": 3}, "shares_of_the_highest_filled_state_percent": {"C 2p": 45, "N 2p": 42, "H 1s": 7, "O 2p": 3, "the rest": 1}, "shares_of_the_lowest_empty_state_percent": {"C 2p": 81, "O 2p": 9, "N 2p": 5, "H 1s": 2, "the rest": 4}}, "structure": {"cell": {"a": 7.471, "b": 9.795, "c": 11.085, "alpha": 109.17, "beta": 99.77, "gamma": 96.19}, "sites": [["C", "2i", 0.0859, 0.3281, 0.4813], ["C", "2i", 0.0978, 0.3482, 0.2654], ["C", "2i", 0.1201, 1.0241, 0.374], ["C", "2i", 0.1203, 0.116, 0.2986], ["C", "2i", 0.1393, 0.8791, 0.3213], ["C", "2i", 0.1337, 0.0511, 0.1664], ["C", "2i", 0.1591, 0.8168, 0.1922], ["C", "2i", 0.1531, 0.9066, 0.1161], ["C", "2i", 0.1876, 0.6673, 0.1427], ["C", "2i", 0.2841, 0.3924, 0.891], ["C", "2i", 0.3115, 0.2451, 0.8857], ["C", "2i", 0.3588, 0.9323, 0.8484], ["C", "2i", 0.3483, 0.1505, 0.778], ["C", "2i", 0.377, 0.7866, 0.8207], ["C", "2i", 0.3719, 0.9998, 0.7559], ["C", "2i", 0.4083, 0.7039, 0.6996], ["C", "2i", 0.4052, 0.9173, 0.6349], ["C", "2i", 0.4221, 0.7716, 0.6087], ["H", "2i", -0.0221, 0.3051, 0.1836], ["H", "2i", 0.0598, 0.6876, 0.5132], ["H", "2i", 0.139, 0.4453, 0.5151], ["H", "2i", 0.1053, 0.067, 0.4743], ["H", "2i", 0.084, 0.4585, 0.3235], ["H", "2i", 0.1395, 0.8116, 0.3817], ["H", "2i", 0.1296, 0.1158, 0.1038], ["H", "2i", 0.1641, 0.2856, 0.5487], ["H", "2i", 0.1844, 0.6032, 0.2065], ["H", "2i", 0.1643, 0.86, 0.0151], ["H", "2i", 0.2223, 0.3554, 0.2265], ["H", "2i", 0.2982, 0.2173, 0.971], ["H", "2i", 0.3335, 0.9949, 0.9426], ["H", "2i", 0.3628, 0.7328, 0.8909], ["H", "2i", 0.3607, 0.1898, 0.6981], ["H", "2i", 0.4191, 0.5894, 0.6774], ["H", "2i", 0.415, 0.9671, 0.5618], ["O", "2i", 0.2492, 0.4651, 1.0103], ["O", "2i", 0.2889, 0.4434, 0.8055], ["N", "2i", 0.1094, 0.2606, 0.3489], ["N", "2i", 0.2206, 0.6107, 0.0281], ["Cl", "2i", 0.4561, 0.6707, 0.4551]], "relaxed_in": "r²SCAN+rVV10", "starting_structure": "a measured one from the Crystallography Open Database"}, "ground_state": {"method": "r²SCAN+rVV10", "program": "our DFT code", "energy_above_hull_meV_per_atom": 272, "magnetic_order": "none"}, "notes_on_the_results": {"notes": ["The remaining notes are on the crystal's structure and ground state.", "Its volume ends 8% smaller and its cell's a ends 8% shorter than in the measured structure from which it began. The calculation leaves out thermal and zero-point expansion.", "In our tests on crystals of molecules, so narrow a gap in r²SCAN+rVV10 was typically 25 to 40% narrower than HSE06's, which may itself be too narrow."]}, "run_times": {"this_property": ["Our DFT code, r²SCAN+rVV10 single point with density of states (80 atoms, 36 k-points, 288-point k-mesh for the density of states): 6.6 min on 16 vCPUs (Intel Xeon)."]}}